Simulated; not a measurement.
{"property": "how strain changes a hop's barrier", "host": "crystalline InGaZnO4 with Ga and Zn ordered", "formula": "InGaZnO4", "defect": "an interstitial B", "symbol": "B_i", "method": "Plane-wave PAW DFT, in a supercell of 168 sites with one k-point away from Γ, Gaussian smearing of 0.01 eV and no symmetry, at 0 K and without vibrations, dispersion or spin–orbit coupling. The starts are the lowest form and the highest saddle of the lowest path for long-range travel that a search with elastic bands had found in r²SCAN, without strain and with an older build. r²SCAN relaxed the atoms to 0.005 eV/Å without strain, and to 0.01 at each strain of the series. The saddle, to twice those forces, came from a minimum-mode search that tested its curvature and order once but not its ends, and was mostly followed by relaxations across that mode and our own Newton steps along it. HSE06 and PBEsol each moved the atoms again, without strain. Each method has its own lattice and elastic constants, and its cutoff's middle is 570 eV in r²SCAN, 510 eV in HSE06 and 510 eV in PBEsol. Each relaxed cell was searched for lower electronic states. A strained one starts from the unstrained structure and magnetic order, so another form may come lower under strain. Dipoles come from the stress less the perfect supercell's, averaged over the defect's own symmetry. Charged formation energies have Kumagai and Oba's correction, with r²SCAN's static permittivity and its slope in the strain. Their dipoles take the band edge's own slope, in place of the program's estimated offset. A barrier is a plain difference of energies.", "known_error": "This kind missed its check against measurements. The main methods missed five measured migration volumes, all small, by 93% of their mean size on average. Only one was in a host with a gap, germanium, where r²SCAN has the right sign but over twice the size. No saddle's anisotropy was checked. A migration volume can depend on the supercell's size, mostly in oxides and Ge. In r²SCAN a larger supercell changed 13 of 77 migration volumes by over 10% and 0.5 Å³, with a median of 19% among those. Ten of them were among the 32 in oxides, and two among the five in Ge.", "definitions": "Strain and stress are positive in tension. The conventional cell's a lies along x and its b in the plane of x and y, and tensors are listed as xx, yy, zz, yz, xz and xy. The elastic dipole is minus the formation energy's slope in the strain, with the atoms' chemical potentials fixed. The relaxation volume is that energy's slope in the pressure, where 1 Å³ is 6.24 meV/GPa. It's the crystal's change of volume at a fixed number of sites. An atom's listed neighbours are only its nearest, and may leave out bonds that are over about a tenth longer. A charged defect's values depend on where its electrons go, and have the Fermi level tied to the valence band's top unless they name the conduction band. Where a strain splits either edge, dipoles and slopes take its mean. The barrier is the saddle's energy over the lowest form's, which needn't lie beside it, and leaves out the defect's formation. The migration dipole is the saddle's less the mean over the lowest form's orientations, and a positive migration volume means that pressure raises the barrier. Under biaxial strain the crystal is a film on the named plane with a free face, and under uniaxial stress a bar along the named direction with free sides, both by linear elasticity.", "notes": ["Another saddle on the path lay within 0.15 eV of this one, and could become the highest under strain.", "Another form lay within 0.15 eV of the lowest, and could fall below it under strain.", "This charge needn't be the stable one at a given Fermi level.", "Without strain, one such path runs only along one line, or any equivalent one, and the search found none as low that spreads further."], "host_crystal": {"space_group": "P2/m", "a_b_c_Å": {"r²SCAN": [5.758, 3.296, 8.828], "HSE06": [5.751, 3.292, 8.862], "PBEsol": [5.761, 3.3, 8.824]}, "β_in_r²SCAN_degrees": 103.1, "volume_per_atom_Å3": {"r²SCAN": 11.65, "HSE06": 11.67, "PBEsol": 11.67}, "bulk_modulus_GPa": {"r²SCAN": 176, "HSE06": 171, "PBEsol": 168}, "elastic_constants_in_r²SCAN_GPa": {"C11": 273, "C12": 148, "C13": 137, "C15": 7, "C22": 276, "C23": 134, "C25": -10, "C33": 220, "C35": 2, "C44": 71, "C46": -10, "C55": 70, "C66": 61}, "band_gap_eV": {"r²SCAN": 1.79, "HSE06": 3.03, "PBEsol": 1.14}, "gap_under_pressure_meV_per_GPa": {"r²SCAN": 19.7, "HSE06": 23.1, "PBEsol": 20.7}}, "lowest_form": {"charge": 3, "net_spin_μB": 0, "structure_in_r²SCAN": {"point_group_within_0.1_Å": "m", "in_words": "One B lies between the sites, with 3 O at 1.38 to 1.40 Å. One In has 4 O at 2.06 to 2.21 Å and 2 O at 2.40 to 2.42 Å, and lies 0.81 Å from a site of In, which in the perfect crystal has 6 neighbours at a mean 2.19 Å. The host's other largest moves are O by 0.47 Å, O by 0.47 Å, O by 0.42 Å and O by 0.36 Å.", "nearest_atoms_Å": ["In 0.30 -0.02 1.22", "B -0.30 0.02 -1.22", "O -0.62 -1.20 -0.65", "O -0.61 1.23 -0.64", "O 0.23 0.02 -2.52", "O 1.30 1.77 1.50", "O 1.30 -1.80 1.49", "O -1.79 -0.01 1.59", "O 0.19 -0.02 3.43"]}, "Bader_charges_and_volumes_in_r²SCAN": "B +2.40 e and 1.4 Å³; In +1.94 e and 11.6 Å³; the perfect host's Ga +1.97 e and 8.1 Å³; the perfect host's In +1.96 e and 11.7 Å³; the perfect host's O -1.32 e and 13.0 Å³; the perfect host's Zn +1.34 e and 9.9 Å³", "elastic_dipole_eV": {"r²SCAN": [14.1, 6.4, 34.5, 0.0, 1.9, 0.0], "HSE06": [13.3, 5.2, 33.0, 0.0, 3.0, 0.0], "PBEsol": [13.2, 6.4, 32.9, 0.0, 1.8, 0.0]}, "relaxation_volume_Å3": {"r²SCAN": 19.8, "HSE06": 20.3, "PBEsol": 19.2}, "relaxation_volume_with_the_Fermi_level_at_the_conduction_band_Å3": {"r²SCAN": 29.3, "HSE06": 31.4, "PBEsol": 29.1}}, "saddle": {"charge": 3, "net_spin_μB": 0, "structure_in_r²SCAN": {"point_group_within_0.1_Å": "1", "in_words": "One B lies between the sites, with 3 O at 1.41 to 1.45 Å. One O lies between the sites, with 1 B at 1.45 Å and 1 Ga at 2.00 Å. A site of O, which in the perfect crystal has 4 neighbours at a mean 2.15 Å, is empty, with 1 Ga at 2.14 Å and 3 In at 2.34 to 2.42 Å from its middle. The host's other largest moves are O by 0.86 Å, In by 0.61 Å, Zn by 0.50 Å and O by 0.41 Å.", "nearest_atoms_Å": ["O -0.09 0.13 0.05", "B 0.77 -1.03 0.22", "O 1.96 -0.93 -0.53", "O 0.94 -1.77 1.42", "Ga -0.60 0.81 1.86", "In 1.30 0.91 -1.65", "In -1.66 -0.81 -1.53", "In -1.71 2.69 -1.54", "Zn 2.38 -0.59 2.03", "In 1.31 -2.50 -2.00", "O 1.39 -2.44 -4.36"]}, "Bader_charges_and_volumes_in_r²SCAN": "B +2.38 e and 1.4 Å³; O -1.50 e and 12.8 Å³", "elastic_dipole_eV": {"r²SCAN": [18.1, 7.7, 37.1, 2.9, 0.7, 0.0], "HSE06": [18.0, 6.6, 35.9, 2.8, 1.7, -0.1], "PBEsol": [17.2, 7.4, 35.7, 2.6, 0.7, 0.2]}, "relaxation_volume_Å3": {"r²SCAN": 22.2, "HSE06": 23.1, "PBEsol": 21.8}, "relaxation_volume_with_the_Fermi_level_at_the_conduction_band_Å3": {"r²SCAN": 31.7, "HSE06": 34.2, "PBEsol": 31.7}}, "hop": {"largest_moves_between_its_ends": "B by (-0.4, -0.6, -0.1) Å", "barrier_eV": {"r²SCAN": 1.42, "HSE06": 1.38, "PBEsol": 1.22}, "migration_dipole_eV": {"r²SCAN": [4.0, 1.3, 2.6, 2.9, -1.2, 0.0], "HSE06": [4.7, 1.4, 2.9, 2.8, -1.3, -0.1], "PBEsol": [4.1, 1.1, 2.9, 2.6, -1.1, 0.2]}, "migration_volume_Å3": {"r²SCAN": 2.4, "HSE06": 2.8, "PBEsol": 2.6}, "slopes_of_the_barrier": {"meV_per_%_of_biaxial_strain": {"(0 0 1)": {"r²SCAN": -20, "HSE06": -23, "PBEsol": -15}}, "meV_per_%_of_strain_under_uniaxial_stress": {"[1 0 0]": {"r²SCAN": -27, "HSE06": -32, "PBEsol": -27}}}, "classical_rates_with_an_assumed_prefactor_of_1e13_per_s": {"at_400_°C": {"log10_of_hops_per_s": {"r²SCAN": 2.4, "HSE06": 2.7, "PBEsol": 3.9}, "factor_at_1_GPa_of_pressure": {"r²SCAN": 0.77, "HSE06": 0.74, "PBEsol": 0.75}, "range_of_the_methods_in_decades": 1.5}}}, "agreement_of_the_methods": "Each of the defect's volumes and slopes has 3 methods. Of the 7 that aren't close to zero, they agree on every sign, and their range is a median 7% of the largest size.", "series_in_r²SCAN": {"hydrostatic_pressure": {"volume_change_%": [-1.5, 0.0, 1.5], "pressure_GPa": [2.74, 0.0, -2.53], "lowest_form": {"mean_distance_from_B_to_its_3_nearest_O_Å": [1.385, 1.387, 1.388]}, "saddle": {"mean_distance_from_B_to_its_3_nearest_O_Å": [1.424, 1.427, 1.429]}, "barrier_eV": [1.456, 1.419, 1.376]}, "biaxial_strain_on_(0 0 1)": {"strain_%": [-2.0, -1.0, 0.0, 1.0, 2.0], "stress_GPa": [-5.51, -2.65, 0.0, 2.46, 4.73], "volume_change_per_unit_strain": 0.77, "lowest_form": {"mean_distance_from_B_to_its_3_nearest_O_Å": [1.39, 1.388, 1.387, 1.385, 1.384]}, "saddle": {"mean_distance_from_B_to_its_3_nearest_O_Å": [1.42, 1.423, 1.427, 1.429, 1.429]}, "barrier_eV": [1.463, 1.439, 1.419, 1.399, 1.38]}, "uniaxial_stress_along_[1 0 0]": {"strain_%": [-1.0, 0.0, 1.0], "stress_GPa": [-1.65, 0.0, 1.64], "volume_change_per_unit_strain": 0.25, "lowest_form": {"mean_distance_from_B_to_its_3_nearest_O_Å": [1.387, 1.387, 1.387]}, "saddle": {"mean_distance_from_B_to_its_3_nearest_O_Å": [1.425, 1.427, 1.428]}, "barrier_eV": [1.444, 1.419, 1.39]}}, "run_times": ["r²SCAN relaxation and search for lower states of the perfect supercell, in the DFT code (168 atoms): 88 s on 16 vCPUs (AMD EPYC).", "r²SCAN relaxation and search for lower states, in the DFT code (169 atoms): 107 s on 16 vCPUs (AMD EPYC).", "r²SCAN relaxations and searches for lower states under strain of the perfect supercell, in the DFT code, 3 runs (168 atoms): 141 to 273 s each on 16 vCPUs (AMD EPYC).", "r²SCAN relaxations and searches for lower states under strain, in the DFT code (169 atoms): 606 s on 16 vCPUs (AMD EPYC).", "r²SCAN saddle search and search for lower states, in the DFT code (169 atoms): 388 s on 16 vCPUs (AMD EPYC).", "r²SCAN saddle searches and searches for lower states under strain, in the DFT code (169 atoms): 818 s on 16 vCPUs (AMD EPYC).", "HSE06 relaxation and search for lower states of the perfect supercell, in the DFT code (168 atoms): 39 s on one H100.", "HSE06 relaxation and search for lower states, in the DFT code (169 atoms): 32 s on one H200.", "HSE06 saddle search and search for lower states, in the DFT code (169 atoms): 48 s on one H200.", "PBEsol relaxation and search for lower states of the perfect supercell, in the DFT code (168 atoms): 95 s on 8 vCPUs (AMD EPYC).", "PBEsol relaxation and search for lower states, in the DFT code (169 atoms): 107 s on 8 vCPUs (AMD EPYC).", "PBEsol saddle search and search for lower states, in the DFT code (169 atoms): 131 s on 8 vCPUs (AMD EPYC)."]}